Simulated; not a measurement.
{"formula": "RbUWO6", "space_group": "Imma", "property": "relaxed structure and formation energy", "method": {"name": "r²SCAN+U (U = 1 eV on uranium and 3 eV on W)", "program": "dft", "known_error": "On oxides and halides of Ce and uranium in our tests, it missed measured formation enthalpies by 0.04 eV per atom on average."}, "notes": ["A learned potential took the relaxation's first steps, and DFT finished it. No distortion of lower symmetry was looked for, except any that an order of spins or orbitals brings, so the crystal may be unstable against one.", "The values with spin–orbit coupling rest on a further run, with no atom moved and the spins started along c. All the others leave it out.", "The hull is built from a list of measured and predicted phases of these elements, in the same method. Most of those were relaxed by a learned potential and then loosely by DFT, which in a few left the potential's cell as it was.", "The energies of the metals with a U, and of O₂, F₂ and Cl₂, each have a shift that is fitted to measured formation enthalpies.", "A label such as O1 counts that element's sites, in the structure's order.", "The formation energy is relative to bcc Rb, uranium's fitted energy, W's fitted energy and O₂'s fitted energy.", "Our list of phases has no other structure of this formula, so none was compared.", "The moments on uranium are the spins alone, without the orbital moment, which opposes the spin and is usually as large or larger. The real moments on uranium, and their order, may be quite different, or they may vanish.", "Uranium has no stable isotope, so this crystal is radioactive.", "Its gap is called direct or indirect in the zone of the magnetic cell, which is twice as large as the crystal's primitive cell and folds its bands.", "The formation energy isn't corrected for spin–orbit coupling.", "In our tests on UO₂, CeO₂ and CeF₃, the gap in r²SCAN+U was about 1 to 3 eV too narrow (against the measured gaps in Chen and Kaltsoyannis, J. Phys. Chem. C 126, 11426, 2022; Lukens et al., Chemical Science, 2023; and Itoh et al., Journal of Luminescence, 2009).", "With spin–orbit coupling a gap in r²SCAN+U is usually too narrow, so it needn't be nearer the real one than the gap without.", "r²SCAN+U can choose the wrong magnetic order, or give one to a crystal that really has none."], "caution": "Some of these results are doubtful; see the notes after them.", "structure": {"cell": {"a": 7.42, "b": 7.786, "c": 10.797}, "sites": [["Rb", "4e", 0, 0.25, 0.6196], ["U", "4a", 0, 0, 0], ["W", "4c", 0.25, 0.25, 0.25], ["O", "4e", 0, 0.25, 0.2941], ["O", "4e", 0, 0.25, 0.9217], ["O", "16j", 0.2072, 0.0757, 0.1294]], "relaxed_in": "r²SCAN+U (U = 1 eV on uranium and 3 eV on W)", "before_relaxation": {"source": "a calculated one from the Alexandria database", "space_group": "Imma", "cell": {"a": 7.517, "b": 7.834, "c": 10.935}, "sites": [["Rb", "4e", 0, 0.25, 0.6246], ["U", "4a", 0, 0, 0], ["W", "4c", 0.25, 0.25, 0.25], ["O", "4e", 0, 0.25, 0.2978], ["O", "4e", 0, 0.25, 0.924], ["O", "16j", 0.2036, 0.0733, 0.1292]]}}, "values": {"formation_energy_eV_per_atom": -2.738, "energy_above_hull_meV_per_atom": 28, "band_gap_eV": 1.52, "gap_is_direct": true, "least_direct_gap_eV": 1.52, "density_g_per_cm3": 6.42, "volume_Å3_per_atom": 17.33, "magnetic_order": "antiferromagnetic", "kind_of_order_is_decided_in_this_method": true, "net_moment_μB_per_formula_unit": 0.0, "band_gap_with_spin_orbit_eV": 1.27, "dimensions_of_bonding": 3, "is_polar": false, "nearest_neighbours_Å": {"W–O": 1.91, "U–O": 2.12, "Rb–O": 3.26}, "neighbours": {"Rb": "12 O at 3.26 to 3.74 Å [6 more O at 4.00 to 4.02 Å]", "U": "6 O (2 at 2.12 and 4 at 2.16 Å) [UO₆ octahedron]", "W": "6 O (4 at 1.91 and 2 at 1.92 Å) [WO₆ octahedron]", "O1": "2 W at 1.92 Å (151° apart) and 1 Rb at 3.51 Å", "O2": "2 U at 2.12 Å (133° apart) and 3 Rb (1 at 3.26 and 2 at 3.74 Å)", "O3": "1 W at 1.91 Å, 1 U at 2.16 Å and 2 Rb at 3.34 and 3.71 Å"}, "shortest_distances_of_other_pairs_Å": {"W–W": 3.71, "U–W": 3.81, "U–U": 3.89}, "lowest_mixture_of_other_formulas": [{"formula": "Rb2W2O7", "space_group": "P2_1/c", "share_of_atoms": 0.611, "formation_energy_eV_per_atom": -2.314, "structure_is_from": "the Materials Project"}, {"formula": "U2O5", "space_group": "C2/c", "share_of_atoms": 0.389, "formation_energy_eV_per_atom": -3.477, "structure_is_by_analogy": true}], "energy_above_that_mixture_meV_per_atom": 28}, "notes_on_the_results": {"notes": ["Through its 6 O, U shares corners with 2 U (U–O–U 133°) and 4 W. Through its 6 O, W shares corners with 4 U and 2 W (W–O–W 151°). That count leaves out Rb.", "Occupations of the f and d shells' natural orbitals, out of 1 for each spin, with U = 1 eV on uranium and 3 eV on W: U, majority 1.00, 0.25, 0.21, 0.20, 0.08 × 2, 0.07 and minority 0.18, 0.16, 0.15, 0.08 × 2, 0.07, 0.00; W, 0.40, 0.39, 0.33 × 2, 0.32 in both spins. These 5f orbitals are found without spin–orbit coupling, which would mix them, so the real states are combinations of them.", "The electrons with a U may settle in several states, and this is the lowest that a search found in this cell.", "Its band edges weren't searched for again with spin–orbit coupling, so its gap with that may be too wide."]}, "run_times": {"relaxation_and_ground_state": ["The learned potential PET-OMat, first guess at the structure, which DFT may not use (18 atoms): 9 s on 4 vCPUs (AMD EPYC).", "r²SCAN+U single point, 11 runs: from 22 s (18 atoms, 3×3×3 k-mesh, light settings) to 3.0 min (36 atoms, 16 k-points, spin-polarised, light settings) on 4 vCPUs (Intel Xeon), summing to 14 min.", "r²SCAN+U single point, 7 runs (spin-polarised): from 27 s (36 atoms, 16 k-points, light settings) to 98 s (36 atoms, 64 k-points) on 16 vCPUs (Intel Xeon), summing to 5.4 min.", "r²SCAN+U search for the lowest filling of the orbitals, 2 runs (spin-polarised, light settings): 1.7 min (36 atoms, 4 k-points) and 3.4 min (18 atoms, 2×2×2 k-mesh) on 4 vCPUs (Intel Xeon).", "r²SCAN+U relaxation (18 atoms, 3×3×3 k-mesh, spin-polarised, 9 steps): 1.7 min on 16 vCPUs (Intel Xeon).", "r²SCAN+U single point with band energies, 3 runs (36 atoms, spin-polarised): from 35 s (18 k-points, bands at 13 k-points) to 2.2 min (64 k-points, bands at 27 k-points) on 16 vCPUs (Intel Xeon), summing to 4.8 min.", "r²SCAN+U+SOC single point with band energies (36 atoms, 18 k-points, bands at 13 k-points): 9.5 min on 16 vCPUs (Intel Xeon).", "Together these used 7.0 vCPU-hours."]}}